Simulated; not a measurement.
{"formula": "AgZn3GaS5", "space_group": "P1", "property": "surface energy and band edges", "of": {"face": "(0 2 1)", "terminations": ["AgZn3GaS4, with S at 0.19 Å beneath it as cut", "AgZn3GaS4, with S at 0.18 Å beneath it as cut"]}, "method": {"name": "r²SCAN on a slab, with HSE06 for the band edges that are marked so", "program": "dft", "known_error": "In our tests on ten faces, ionisation energies were on average 0.4 eV off in HSE06 and 0.8 in r²SCAN, and up to 1.1 and 1.7 too low (MgO), and seven faces' affinities 0.3 and 0.4 eV off on average, and up to 0.9 and 1.2; the surface energy is untested."}, "notes": ["The band edges are the crystal's own, and leave out the face's states in the gap, which either side may hold.", "The slab's two sides differ, so its energy and stress are their means, and any pair of numbers is in the order of the terminations.", "The slab is bare and stoichiometric. A learned potential (PET-OMat) chose its cut and starting positions, from which r²SCAN relaxed it, with its middle held. A reconstruction may have been missed.", "The remaining notes are on the crystal's structure and ground state.", "r²SCAN puts Cu's and Ag's filled d levels too high, so such a compound's gap is typically 0.6 to 1.1 eV too narrow, and can close."], "values": {"mean_surface_energy_J_per_m2": 0.46, "ionisation_energy_eV": [6.05, 6.28], "electron_affinity_eV": [3.88, 4.1], "ionisation_energy_hse06_eV": [6.51, 6.74], "electron_affinity_hse06_eV": [3.65, 3.88], "filled_surface_states_above_valence_top_eV": 0.34, "mean_tensile_surface_stress_averaged_over_directions_N_per_m": 0.1, "outer_atoms_move_out_from_slab_middle_A": [{"S": {"least": 0.05, "greatest": 0.17}, "Zn": -0.56, "Ga": -0.64, "Ag": -0.41}, {"Zn": -0.55, "Ga": -0.56, "S": {"least": 0.09, "greatest": 0.28}, "Ag": -0.46}]}, "structure": {"cell": {"a": 6.339, "b": 6.667, "c": 10.193, "alpha": 70.97, "beta": 90, "gamma": 89.96}, "sites": [["Ag", "1a", 0, 0, 0], ["Ag", "1a", 0.4981, 0.1329, 0.4015], ["Zn", "1a", 0.0056, 0.7866, 0.407], ["Zn", "1a", 0.0064, 0.4077, 0.1982], ["Zn", "1a", 0.497, 0.3434, 0.9973], ["Zn", "1a", 0.5087, 0.9243, 0.8072], ["Zn", "1a", 0.512, 0.5241, 0.6027], ["Zn", "1a", 1.0029, 0.596, 0.8029], ["Ga", "1a", 0.0052, 0.1915, 0.6002], ["Ga", "1a", 0.5057, 0.7268, 0.2027], ["S", "1a", 0.1007, 0.1283, 0.4016], ["S", "1a", 0.1356, 0.5154, 0.6051], ["S", "1a", 0.1349, 0.3567, 1.0011], ["S", "1a", 0.1393, 0.9303, 0.784], ["S", "1a", 0.1457, 0.7206, 0.2161], ["S", "1a", 0.6025, 0.9985, 0.0085], ["S", "1a", 0.6338, 0.6, 0.7976], ["S", "1a", 0.6369, 0.7737, 0.4], ["S", "1a", 0.6377, 0.4181, 0.1877], ["S", "1a", 0.6456, 0.1926, 0.6179]], "relaxed_in": "r²SCAN", "starting_structure": "a calculated one from the Materials Project", "slab": {"atoms": 120, "thickness_A": 20.0, "surface_cell": {"a": 6.34, "b": 19.27, "gamma": 90.0}}}, "ground_state": {"method": "r²SCAN", "program": "dft", "energy_above_hull_meV_per_atom": 13, "magnetic_order": "none"}, "notes_on_the_results": {"notes": ["The cut breaks 4.9 Zn–S (2.32 to 2.36 Å), 1.6 Ag–S (2.53 to 2.56 Å) and 1.6 Ga–S (2.27 to 2.33 Å) bonds per nm², for the two new faces together."]}, "run_times": {"this_property": ["The learned potential PET-OMat, first guess at the structure, which DFT may not use (20 atoms): 10 s on 4 vCPUs (AMD EPYC).", "The learned potential PET-OMat, screening and relaxations of candidate slabs, 6 runs (at most 128 atoms): from 86 s (1 face) to 9.2 min (19 faces) on 16 vCPUs, summing to 21 min.", "r²SCAN single point, 27 runs: from 15 s (20 atoms, 64 k-points) to 13 min (100 atoms, 36 k-points, cell with vacuum) on 16 vCPUs (AMD EPYC), summing to 81 min.", "r²SCAN single point, 4 runs (20 atoms): from 20 s (32 k-points) to 39 s (48 k-points) on 4 vCPUs, summing to 1.8 min.", "r²SCAN relaxation in a fixed cell, 2 runs (3 k-points, cell with vacuum, 5 steps): 58 s (80 atoms) and 99 s (120 atoms) on 16 vCPUs (AMD EPYC).", "r²SCAN single point with band energies (120 atoms, 8 k-points, bands at 11 k-points, cell with vacuum): 6.6 min on 16 vCPUs (AMD EPYC).", "r²SCAN single point with band energies, 2 runs (20 atoms, 24 k-points, bands at 1 k-point): 31 s each on 4 vCPUs (AMD EPYC).", "HSE06 single point (20 atoms, 24 k-points): 31 s on 16 vCPUs (AMD EPYC).", "HSE06 single point (80 atoms, 2 k-points, cell with vacuum): 26 min on 16 vCPUs (AMD EPYC).", "Together these used 37 vCPU-hours.", "These runs were for 11 cuts of its faces together."]}}